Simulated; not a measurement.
{"formula": "SmZn12", "space_group": "I4/mmm", "property": "relaxed structure and formation energy", "method": {"name": "r²SCAN", "program": "our DFT code", "known_error": "On compounds of trivalent lanthanides with 4f in the core in our tests, it missed measured volumes by 1.5% and five formation enthalpies by 0.1 eV per atom on average. Its competing phases and elements may have used one too. Put on one zero, their energies agreed within 0.13 meV per atom in nine of ten, but about one magnetic run in fifty ended in another state."}, "notes": ["A learned potential took the relaxation's first steps, and DFT finished it. No distortion of lower symmetry was looked for, except any that an order of spins or orbitals brings, so the crystal may be unstable against one.", "The hull is built from a list of measured and predicted phases of these elements, in the same method. Most of those were relaxed by a learned potential and then loosely by DFT, which in a few left the potential's cell as it was.", "The states at the Fermi level are averaged over about 0.1 eV.", "A label such as Zn1 counts that element's sites, in the structure's order.", "The formation energy is relative to rhombohedral Sm and hcp Zn.", "Our list of phases has no other structure of this formula, so none was compared.", "Sm is calculated as trivalent, with its 4f electrons held in the core, so their moment and levels are left out. Its PAW file is pslibrary's, regenerated with an added f projector that was set by agreement with VASP.", "Holding 4f in the core leaves false steps in formation energy from one lanthanide to the next. The energy above the hull mostly cancels these steps. A frozen 4f shell overstates the lanthanides' contraction. In our r²SCAN tests against measured cells, insulators' volumes were typically 2% too large with Pr or Nd and 1 to 2% too small with Dy to Tm, against 0.5% too large with Y, La or Lu."], "structure": {"cell": {"a": 8.796, "c": 5.126}, "sites": [["Sm", "2a", 0, 0, 0], ["Zn", "8f", 0.25, 0.25, 0.25], ["Zn", "8i", 0.3555, 0, 0], ["Zn", "8j", 0.2799, 0.5, 0]], "relaxed_in": "r²SCAN", "before_relaxation": {"source": "a measured one from the Crystallography Open Database", "space_group": "I4/mmm", "cell": {"a": 8.927, "c": 5.215}, "sites": [["Sm", "2a", 0, 0, 0], ["Zn", "8f", 0.25, 0.25, 0.25], ["Zn", "8i", 0.353, 0, 0], ["Zn", "8j", 0.293, 0.5, 0]]}}, "values": {"formation_energy_eV_per_atom": -0.226, "energy_above_hull_meV_per_atom": 8, "band_gap_eV": 0.0, "states_at_fermi_level_per_eV_per_atom": 0.18, "unenhanced_sommerfeld_coefficient_mJ_per_K2_per_mol_of_atoms": 0.43, "density_g_per_cm3": 7.83, "volume_Å3_per_atom": 15.25, "magnetic_order_without_4f_moments": "none", "dimensions_of_bonding": 3, "is_polar": false, "nearest_neighbours_Å": {"Zn–Zn": 2.54, "Sm–Zn": 3.13}, "neighbours": {"Sm": "20 Zn (4 at 3.13, 8 at 3.21 and 8 at 3.36 Å)", "Zn1": "10 Zn (6 at 2.56 and 4 at 2.71 Å) and 2 Sm at 3.36 Å [icosahedron]", "Zn2": "13 Zn at 2.54 to 3.13 Å and 1 Sm at 3.13 Å", "Zn3": "10 Zn at 2.56 to 2.83 Å and 2 Sm at 3.21 Å [distorted icosahedron]"}, "lowest_mixture_of_other_formulas": [{"formula": "SmZn11", "space_group": "I4_1/amd", "share_of_atoms": 0.923, "formation_energy_eV_per_atom": -0.254, "structure_is_by_analogy": true}, {"formula": "Zn", "share_of_atoms": 0.077}], "energy_above_that_mixture_meV_per_atom": 8}, "measured": ["Measured at an unlisted temperature: a = 8.927 Å and c = 5.215 Å (Iandelli and Palenzona, Journal of the Less-Common Metals 12, 333, 1967; COD 1527559). The relaxed volume is 4.6% smaller. In the measured cell, the relaxed fractional coordinates put every atom within 0.12 Å of its measured place.", "Measured: volume 15.98 Å³/atom (diffraction)."], "notes_on_the_results": {"notes": ["The relaxed crystal is itself among the listed phases, one from the Materials Project, and the Materials Project or the COD lists a sample in its space group.", "No lower state came from starting with parallel spins."]}, "run_times": {"relaxation_and_ground_state": ["The learned potential PET-OMat, first guess at the structure, which DFT may not use (13 atoms): 9 s on 4 vCPUs (Intel Xeon).", "Our DFT code, r²SCAN single point, 5 runs (13 atoms): from 8 s (45 k-points, spin-polarised) to 25 s (500 k-points) on 4 vCPUs (AMD EPYC), summing to 77 s.", "Our DFT code, r²SCAN relaxation, 2 runs (13 atoms): 9 s (180 k-points, 6 steps) and 14 s (500 k-points, 4 steps) on 16 vCPUs (AMD EPYC).", "Our DFT code, r²SCAN single point with band energies (13 atoms, 256 k-points, bands at 140 k-points): 10 s on 16 vCPUs (AMD EPYC).", "Together these used 15 vCPU-minutes."]}}